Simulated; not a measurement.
{"formula": "Mg2MnSbO6", "space_group": "P2_1/m", "property": "orbital make-up of the electronic states", "method": {"name": "r²SCAN+U (U = 1.7 eV on Mn), with Löwdin's projections of the states", "program": "our DFT code", "known_error": "In our tests on eleven compounds of Cr to Ni, VASP's U, which acts on other orbitals than our DFT code's, gave the d states 1 to 9 points more of the valence edge, in one made the lowest empty state another band's, and moved the d states' centre up by up to 0.4 eV and the anion's p down by up to 0.6 in the five where those were compared, while another choice of orbitals often changes a share by 10 to 60% of itself."}, "notes": ["Our DFT code projects the states on free atoms' orbitals, made orthogonal by Löwdin's method, and our own script averages over energy, so counts and shares are approximate.", "A shell's centre is the mean energy of the middle 80% of its filled states, over all its element's atoms, and its marks are the means around their 10% and 90% points. Its count includes its share of the bonds, so a formally empty shell has one too.", "What a shell has below the lowest energy that is counted, as in the 2s bands of N, O and F, is left out, so its count can be short.", "Energies are from the valence-band top, and states are counted down to −12 eV, or −17 for Sb 5s. A shell may have gaps between its marks, so its centre is a mean and needn't be a level. Weight in a distant band can pull a mark far out, and the centre too.", "The U lowers the filled states of the shell that it acts on and raises the empty ones, so these figures depend on its size.", "The shares of the highest filled and the lowest empty state are means over any states that are degenerate with them. Those within 0.3 eV can differ, since a flatter band nearby can outweigh that state.", "The rest of the states lies in shells that aren't named, such as most elements' outer s, or in no orbital, as between the atoms. Most metals' empty p shells aren't projected on, so their neighbours' counts and shares take in part of that weight.", "These states are calculated without spin–orbit coupling, which would split Sb 5p.", "The remaining notes are on the crystal's structure and ground state.", "Another structure of this formula, one from Alexandria in space group P1, lies 55 meV per atom below the crystal.", "In our tests on oxides, the gap in r²SCAN with a U missed measured ones by 0.5 eV on average, and was about as often too wide as too narrow.", "r²SCAN+U can choose the wrong magnetic order, or give one to a crystal that really has none."], "caution": "The crystal's structure or ground state is in some doubt; see the notes after the results.", "structure": {"cell": {"a": 5.244, "b": 7.451, "c": 5.344, "beta": 94.72}, "sites": [["Mg", "2e", 0.0261, 0.25, 0.5694], ["Mg", "2e", 0.5331, 0.25, 0.0276], ["Mn", "2a", 0, 0, 0], ["Sb", "2d", 0.5, 0, 0.5], ["O", "2e", 0.6336, 0.25, 0.4202], ["O", "2e", 0.892, 0.25, 0.9273], ["O", "4f", 0.1687, 0.063, 0.3208], ["O", "4f", 0.3438, 0.0705, 0.8015]], "relaxed_in": "r²SCAN+U (U = 1.7 eV on Mn)", "starting_structure": "a calculated one from the Alexandria database"}, "values": {"filled_shells": {"Mn 3d": {"electrons_per_atom": 4.9, "centre_eV": -3.67, "lower_mark_eV": -5.8, "upper_mark_eV": -1.0}, "Sb 5s": {"electrons_per_atom": 0.7, "centre_eV": -9.03, "lower_mark_eV": -9.5, "upper_mark_eV": -6.6}, "Sb 5p": {"electrons_per_atom": 1.1, "centre_eV": -5.77, "lower_mark_eV": -7.0, "upper_mark_eV": -3.5}, "O 2p": {"electrons_per_atom": 5.2, "centre_eV": -3.37, "lower_mark_eV": -6.2, "upper_mark_eV": -1.5}}, "shares_within_0.3_eV_of_the_valence_band_top_percent": {"O 2p": 53, "Mn 3d": 40, "Sb 5p": 1, "Sb 5s": 1, "the rest": 5}, "shares_within_0.3_eV_of_the_conduction_band_bottom_percent": {"Mn 3d": 56, "O 2p": 34, "Sb 5s": 1, "Sb 5p": 1, "the rest": 9}, "shares_of_the_highest_filled_state_percent": {"O 2p": 54, "Mn 3d": 40, "Sb 5p": 1, "the rest": 5}, "shares_of_the_lowest_empty_state_percent": {"Mn 3d": 56, "O 2p": 32, "Sb 5s": 1, "Sb 5p": 1, "the rest": 10}}, "ground_state": {"method": "r²SCAN+U", "program": "our DFT code", "energy_above_hull_meV_per_atom": 84, "magnetic_order": "antiferromagnetic"}, "notes_on_the_results": {"notes": ["The remaining notes are on the crystal's structure and ground state.", "The electrons with a U may settle in several states, and this is the lowest that a search found in this cell."]}, "run_times": {"this_property": ["Our DFT code, r²SCAN+U single point with density of states (40 atoms, 60 k-points, 528-point k-mesh for the density of states, spin-polarised): 1.8 min on 16 vCPUs (AMD EPYC)."]}}